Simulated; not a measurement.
{"formula": "GaO", "space_group": "P4_12_12", "property": "surface energy and band edges", "of": {"face": "(1 0 0)", "termination": "GaO, with Ga at 0.58 Å beneath it as cut"}, "method": {"name": "r²SCAN on a slab, with HSE06 for the band edges that are marked so", "program": "dft", "known_error": "In our tests on ten faces, ionisation energies were on average 0.4 eV off in HSE06 and 0.8 in r²SCAN, and up to 1.1 and 1.7 too low (MgO), and seven faces' affinities 0.3 and 0.4 eV off on average, and up to 0.9 and 1.2; the surface energy is untested."}, "notes": ["The band edges are the crystal's own, and leave out the face's states in the gap.", "The cut breaks 8.3 Ga–O (1.90 to 1.92 Å) and 4.2 Ga–Ga (2.40 Å) bonds per nm², for the two new faces together.", "The slab is bare and stoichiometric. A learned potential (PET-OMat) chose its cut and starting positions, from which r²SCAN relaxed it, with its middle held. A reconstruction may have been missed.", "The remaining notes are on the crystal's structure and ground state.", "The crystal lies 61 meV per atom above another structure of this formula, one from our own calculations in space group Pbca.", "The gap in r²SCAN is typically 20 to 30% too narrow, by our tests."], "caution": "Some of these results are doubtful; see the notes after them.", "values": {"surface_energy_J_per_m2": 0.97, "ionisation_energy_eV": 6.89, "electron_affinity_eV": 2.8, "ionisation_energy_hse06_eV": 7.32, "electron_affinity_hse06_eV": 2.46, "gap_at_face_eV": 2.88, "filled_surface_states_above_valence_top_eV": 0.83, "empty_surface_states_below_conduction_bottom_eV": 0.37, "tensile_surface_stress_averaged_over_directions_N_per_m": 1.3, "outer_atoms_move_out_from_slab_middle_A": {"O": -0.31, "Ga": -0.93}}, "structure": {"cell": {"a": 5.351, "c": 8.961}, "sites": [["Ga", "8b", 0.0532, 0.1641, 0.1523], ["O", "8b", 0.0587, 0.7375, 0.4604]], "relaxed_in": "r²SCAN", "starting_structure": "a calculated one from the Alexandria database", "slab": {"atoms": 48, "thickness_A": 16.1, "surface_cell": {"a": 5.35, "b": 8.96, "gamma": 90.0}}}, "ground_state": {"method": "r²SCAN", "program": "dft", "energy_above_hull_meV_per_atom": 61, "magnetic_order": "none"}, "notes_on_the_results": {"notes": ["Relaxing forms new Ga–O bonds of 1.79 Å in place of severed ones.", "It moves Ga atoms by up to 1.4 Å, so the values are of a face that has rearranged, and may no longer end as it was cut."]}, "run_times": {"this_property": ["The learned potential PET-OMat, first guess at the structure, which DFT may not use (16 atoms): 11 s on 4 vCPUs (AMD EPYC).", "The learned potential PET-OMat, screening and relaxations of candidate slabs, 3 runs (at most 128 atoms): from 58 s (1 face) to 5.8 min (13 faces) on 16 vCPUs (AMD EPYC), summing to 8.2 min.", "r²SCAN relaxation in a fixed cell, 6 runs (cell with vacuum): from 16 s (32 atoms, 9 k-points, 5 steps) to 44 s (48 atoms, 9 k-points, 5 steps) on 16 vCPUs (AMD EPYC), summing to 3.1 min.", "r²SCAN single point, 8 runs: from 15 s (16 atoms, 48 k-points) to 57 s (32 atoms, 12 k-points, cell with vacuum) on 4 vCPUs (AMD EPYC), summing to 5.1 min.", "r²SCAN single point, 4 runs (cell with vacuum): from 14 s (48 atoms, 9 k-points) to 27 s (80 atoms, 9 k-points) on 16 vCPUs (AMD EPYC), summing to 83 s.", "r²SCAN single point with band energies, 3 runs (cell with vacuum): from 51 s (48 atoms, 16 k-points, bands at 28 k-points) to 80 s (80 atoms, 9 k-points, bands at 16 k-points) on 16 vCPUs (AMD EPYC), summing to 3.1 min.", "r²SCAN single point with band energies (16 atoms, 32 k-points, bands at 1 k-point): 15 s on 4 vCPUs (AMD EPYC).", "HSE06 single point with band energies (16 atoms, 32 k-points, bands at 2 k-points): 39 s on 16 vCPUs (AMD EPYC).", "HSE06 single point, 3 runs (cell with vacuum): from 5.6 min (32 atoms, 9 k-points) to 8.3 min (48 atoms, 4 k-points) on 16 vCPUs (AMD EPYC), summing to 20 min.", "Together these used 10 vCPU-hours.", "These runs were for 3 cuts of its faces together."]}}